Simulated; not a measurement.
{"formula": "ScZr3Ni8", "space_group": "R3m", "property": "Bader charges", "method": {"name": "r²SCAN, with Bader's analysis of the density", "program": "our DFT code", "known_error": "In our tests on over 100 crystals, our DFT code's and VASP's mean charges of an element differed by 0.01 e in the median, and by about 0.3 e at most, in perchlorates, where our DFT code's match a calculation with all the electrons."}, "notes": ["Sites are numbered by element in the order of the structure's list, and are given only where an element's atoms differ by 0.05 e or more.", "A Bader charge is not an oxidation state: in a salt it's usually smaller, and in an alloy it also counts how the atoms share the space.", "Our own script averages the atoms' charges, and gives any maximum of the density on a bond between two like atoms of a non-metal or metalloid to those atoms.", "Electrons between the atoms, as in an electride, count as an atom's unless the density has a maximum there."], "structure": {"cell": {"a": 4.875, "c": 23.916}, "sites": [["Sc", "3a", 0, 0, 0], ["Zr", "3a", 0, 0, 0.1241], ["Zr", "3a", 0, 0, 0.5066], ["Zr", "3a", 0, 0, 0.6325], ["Ni", "3a", 0, 0, 0.3159], ["Ni", "3a", 0, 0, 0.8158], ["Ni", "9b", 0.1653, 0.8347, 0.3995], ["Ni", "9b", 0.1676, 0.8324, 0.8985]], "relaxed_in": "r²SCAN", "starting_structure": "a calculated one from the Alexandria database"}, "values": {"mean_charges_e": {"Sc": 1.49, "Zr": 1.44, "Ni": -0.73}, "charges_of_unlike_sites_e": {"Zr1": 1.46, "Zr2": 1.46, "Zr3": 1.41, "Ni1": -0.77, "Ni2": -0.69, "Ni3": -0.74, "Ni4": -0.72}, "mean_basin_volumes_Å3": {"Sc": 10.4, "Zr": 13.9, "Ni": 14.0}}, "ground_state": {"method": "r²SCAN", "program": "our DFT code", "energy_above_hull_meV_per_atom": 33, "magnetic_order": "none"}, "run_times": {"this_property": ["Our DFT code, r²SCAN single point with Bader charges (12 atoms, 500 k-points): 2.9 min on 4 vCPUs (Intel Xeon)."]}}